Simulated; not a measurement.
{"formula": "Mg2NbCo5B2", "space_group": "P4/mbm", "property": "magnetic ground state among collinear orders", "method": {"name": "r²SCAN", "program": "dft", "known_error": "On metals of V to Ni other than oxides and halides in our tests, it told rightly whether a magnet has a net moment or is an antiferromagnet in 82 of 96, made strong magnets' net moments 14% too large on average, and gave moments to 13 of 22 that have no magnetic order. Its competing phases and elements may have used any of our builds. Put on one zero, their energies agreed within 0.13 meV per atom in nine of ten, but about one magnetic run in fifty ended in another state."}, "notes": ["The moments are spins alone, and a site's is that within a sphere whose radius is about 0.4 of its atom's shortest bond.", "A label such as Co1 counts that element's sites, in the structure's order.", "r²SCAN puts the magnetic metals Cr, Fe and Co too low in energy beside many of their compounds, so one that has been made can seem unstable, most of all where that element is among its competing phases.", "Plain r²SCAN's moments in the antiferromagnetic metals that we tested were about right where the measured ones are large, but 1 to 2 μB too high where those are about 2 μB or less. Plain r²SCAN also gives moments, small or large, to many metals that have no magnetic order."], "caution": "Some of these results are doubtful; see the notes after them.", "structure": {"cell": {"a": 8.794, "c": 2.887}, "sites": [["Mg", "4g", 0.177, 0.677, 0], ["Nb", "2a", 0, 0, 0], ["Co", "2c", 0, 0.5, 0.5], ["Co", "8j", 0.0691, 0.2245, 0.5], ["B", "4g", 0.382, 0.882, 0]], "relaxed_in": "r²SCAN", "starting_structure": "a calculated one from the Alexandria database"}, "values": {"magnetic_order": "antiferromagnetic", "kind_of_order_is_decided_in_this_method": true, "net_moment_μB_per_formula_unit": 0.0, "site_moments_μB": {"Co1": [0.63, -0.63], "Co2": [0.44, -0.44]}, "list_of_orders": [{"order": "the ground state's order (spins opposed in all of the Co1–Co2 pairs at 2.50 Å, none of the Co2–Co2 pairs at 2.88 Å and half at 2.92 Å)", "energy_meV_per_magnetic_atom": -5.4}, {"order": "spins opposed in all of the Co1–Co2 pairs at 2.50 Å, none of the Co2–Co2 pairs at 2.88 Å and all at 2.92 Å", "energy_meV_per_magnetic_atom": -5.0}, {"order": "parallel spins (0.3 μB on only 1/5 of the Co)", "energy_meV_per_magnetic_atom": 0}]}, "ground_state": {"method": "r²SCAN", "program": "dft", "energy_above_hull_meV_per_atom": 138}, "notes_on_the_results": {"notes": ["By their coarse meshes of k-points, the list's energies can be several meV off.", "Spins are opposed in all of the Co1–Co2 pairs at 2.50 Å and in none of the Co2–Co2 pairs at 2.57 Å.", "This is the lowest state found from nine collinear starts. The list's distances and energies, per Co, are from rougher runs with fewer k-points, on the structure relaxed from parallel spins. With the two compared states relaxed and with the full k-points, this state lies 6.2 meV per Co below parallel spins. The list leaves out the state without moments, which lies at +8.7."]}}